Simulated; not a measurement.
{"formula": "Cu3Pd3S8", "space_group": "R-3m", "property": "electric field gradients and quadrupole couplings", "method": {"name": "r²SCAN", "program": "dft", "known_error": "In our tests on 74 crystals, none a known magnet or with a U, 83 quadrupole couplings lay typically 10% from the measured ones, but small ones can be far off, and in four salts with nearly degenerate d orbitals Fe's Mössbauer splittings were mostly 1.6 to 3 times too large."}, "notes": ["The gradients are for atoms at rest. Vzz is the tensor's principal value of largest size. A coupling is the size of eQVzz/h, for the isotope's tabulated quadrupole moment Q (Stone, IAEA, INDC(NDS)-0833, 2021). A site's number counts its element's sites in the structure's order.", "The remaining notes are on the crystal's structure and ground state.", "r²SCAN can give a metal moments that are too large, or that the real one lacks, and can choose the wrong order."], "caution": "Some of these results are doubtful; see the notes after them.", "structure": {"cell": {"a": 7.041, "c": 16.916}, "sites": [["Cu", "3a", 0, 0, 0], ["Cu", "6c", 0, 0, 0.381], ["Pd", "9d", 0.5, 0, 0.5], ["S", "6c", 0, 0, 0.2436], ["S", "18h", 0.1558, 0.8442, 0.0856]], "relaxed_in": "r²SCAN", "starting_structure": "a calculated one from the Alexandria database"}, "values": {"sites": {"Cu1": {"Vzz_1e21_V_per_m2": 2.12, "asymmetry": 0.24, "Vzz_axis": "towards a neighbouring S", "isotope": "63Cu", "quadrupole_coupling_size_MHz": 11.3, "highest_NQR_line_MHz": 5.68}, "Cu2": {"Vzz_1e21_V_per_m2": 0.49, "asymmetry": 0.51, "Vzz_axis": "at 59° to its shortest bond (to S)", "isotope": "63Cu", "quadrupole_coupling_size_MHz": 2.62, "highest_NQR_line_MHz": 1.36}, "Pd": {"Vzz_1e21_V_per_m2": null}, "S1": {"Vzz_1e21_V_per_m2": null}, "S2": {"Vzz_1e21_V_per_m2": -6.53, "asymmetry": 0.15, "isotope": "33S", "quadrupole_coupling_size_MHz": 11.0, "highest_NQR_line_MHz": 5.5}}}, "ground_state": {"method": "r²SCAN", "program": "dft", "energy_above_hull_meV_per_atom": 54, "magnetic_order": "antiferromagnetic"}, "notes_on_the_results": {"notes": ["In 10²¹ V/m², Vzz comes out as −3.45 (asymmetry 1.00) at Pd. That isn't given as a value, since it's what is left of large parts that cancel, on which our codes have disagreed.", "In 10²¹ V/m², Vzz comes out as −0.27 (asymmetry 0.00) at S1. That isn't given as a value, since it changes much with the k-points.", "At Cu1, a coarser mesh of k-points changes the gradient by 11%.", "By Löwdin's projections, Cu1's d orbitals hold 9.49 electrons, and dxy + dx²−y² − (dxz + dyz)/2 − dz² is +0.07, with z along the axis of Vzz; Cu2's d orbitals hold 9.65 electrons, and dxy + dx²−y² − (dxz + dyz)/2 − dz² is −0.02, with z along the axis of Vzz. These counts move charge from anions to cations, so they compare only between sites with like neighbours, and to about 0.03 electron. A positive imbalance makes Vzz more positive, but uneven p orbitals, which aren't counted, often outweigh it.", "At S2, a coarser mesh of k-points may change the gradient by up to a quarter, or by 0.04 × 10²¹ V/m² where it is small.", "The gradients are those of the magnetic state, whose order, uneven filling of the orbitals or slight distortion can give a site a gradient or an asymmetry that the structure's symmetry forbids. Where it makes a site's atoms differ, the largest is given. Vzz runs from −3.45 to −3.29 at Pd and from −6.53 to −5.49 at S2. An NQR line leaves out the hyperfine field of that order, which would split it.", "Where the asymmetry is near 1, Vzz's sign and axis say little.", "The remaining notes are on the crystal's structure and ground state.", "In its magnetic order, a distortion strains the crystal by up to 0.4% and shifts atoms by up to 0.02 Å, which is averaged out in the structure that is given."]}, "run_times": {"this_property": ["r²SCAN single point with electric field gradients, 2 runs (28 atoms, spin-polarised): 69 s (108 k-points) and 91 s (240 k-points) on 16 vCPUs (Intel Xeon).", "r²SCAN single point (28 atoms, 256 k-points, spin-polarised): 86 s on 16 vCPUs (AMD EPYC).", "Together these used 66 vCPU-minutes."]}}